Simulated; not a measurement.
{"formula": "CsLuCuTe3", "space_group": "P2_1/m", "property": "Bader charges", "method": {"name": "r²SCAN+rVV10, with Bader's analysis of the density", "program": "our DFT code", "known_error": "In our tests on over 100 crystals, our DFT code's and VASP's mean charges of an element differed by 0.01 e in the median, and by about 0.3 e at most, in perchlorates, where our DFT code's match a calculation with all the electrons."}, "notes": ["Sites are numbered by element in the order of the structure's list, and are given only where an element's atoms differ by 0.05 e or more.", "A Bader charge is not an oxidation state: in a salt it's usually smaller, and in an alloy it also counts how the atoms share the space.", "Our own script averages the atoms' charges, and gives any maximum of the density on a bond between two like atoms of a non-metal or metalloid to those atoms.", "Electrons between the atoms, as in an electride, count as an atom's unless the density has a maximum there.", "The values leave out spin–orbit coupling."], "values": {"mean_charges_e": {"Cs": 0.78, "Lu": 1.77, "Cu": 0.22, "Te": -0.92}, "charges_of_unlike_sites_e": {"Te1": -1.01, "Te2": -1.15, "Te3": -0.62}, "mean_basin_volumes_Å3": {"Cs": 38.6, "Lu": 15.4, "Cu": 15.2, "Te": 43.7}}, "structure": {"cell": {"a": 10.393, "b": 4.169, "c": 10.615, "beta": 116}, "sites": [["Cs", "2e", 0.2208, 0.25, 0.2463], ["Lu", "2e", 0.6776, 0.25, 0.1449], ["Cu", "2e", 0.0796, 0.25, 0.5939], ["Te", "2e", 0.1171, 0.25, 0.8531], ["Te", "2e", 0.5199, 0.25, 0.8319], ["Te", "2e", 0.8021, 0.25, 0.4616]], "relaxed_in": "r²SCAN+rVV10", "starting_structure": "a calculated one from the Open Quantum Materials Database"}, "ground_state": {"method": "r²SCAN+rVV10", "program": "our DFT code", "energy_above_hull_meV_per_atom": 26, "magnetic_order": "none"}, "notes_on_the_results": {"notes": ["The basins leave out 3% of the cell, where the density is under 0.001 electrons per bohr³."]}, "run_times": {"this_property": ["Our DFT code, r²SCAN+rVV10 single point with Bader charges (12 atoms, 210 k-points): 48 s on 16 vCPUs (Intel Xeon)."]}}